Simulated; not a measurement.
{"formula": "Mg2SnSe4", "space_group": "Pnma", "property": "Bader charges", "method": {"name": "r²SCAN+rVV10, with Bader's analysis of the density", "program": "our DFT code", "known_error": "In our tests on over 100 crystals, our DFT code's and VASP's mean charges of an element differed by 0.01 e in the median, and by about 0.3 e at most, in perchlorates, where our DFT code's match a calculation with all the electrons."}, "notes": ["A Bader charge is not an oxidation state: in a salt it's usually smaller, and in an alloy it also counts how the atoms share the space.", "Our own script averages the atoms' charges, and gives any maximum of the density on a bond between two like atoms of a non-metal or metalloid to those atoms.", "The values leave out spin–orbit coupling.", "The remaining notes are on the crystal's structure and ground state.", "The gap in r²SCAN+rVV10 is typically 20 to 30% too narrow, by our tests.", "With spin–orbit coupling a gap in r²SCAN+rVV10 is usually too narrow, so it needn't be nearer the real one than the gap without."], "caution": "The crystal's structure or ground state is in some doubt; see the notes after the results.", "values": {"mean_charges_e": {"Mg": 1.68, "Sn": 1.3, "Se": -1.16}, "mean_basin_volumes_Å3": {"Mg": 6.2, "Sn": 20.7, "Se": 35.4}}, "structure": {"cell": {"a": 13.61, "b": 7.88, "c": 6.517}, "sites": [["Mg", "4a", 0, 0, 0], ["Mg", "4c", 0.2314, 0.25, 0.5006], ["Sn", "4c", 0.4116, 0.25, 0.92], ["Se", "4c", 0.0782, 0.25, 0.7562], ["Se", "4c", 0.4076, 0.25, 0.3032], ["Se", "8d", 0.1694, 0.5018, 0.239]], "relaxed_in": "r²SCAN+rVV10", "starting_structure": "a calculated one from the Materials Project"}, "ground_state": {"method": "r²SCAN+rVV10", "program": "our DFT code", "energy_above_hull_meV_per_atom": 11, "magnetic_order": "none"}, "notes_on_the_results": {"notes": ["The remaining notes are on the crystal's structure and ground state.", "The ground state's band edges weren't searched for again with spin–orbit coupling, so its gap with that may be too wide."]}, "run_times": {"this_property": ["Our DFT code, r²SCAN+rVV10 single point with Bader charges (28 atoms, 60 k-points): 28 s on 16 vCPUs (AMD EPYC)."]}}